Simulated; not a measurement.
{"formula": "Ba2PdH2S10O34", "space_group": "P-1", "property": "electric field gradients and quadrupole couplings", "method": {"name": "r²SCAN", "program": "dft", "known_error": "In our tests on 74 crystals, 83 quadrupole couplings of various elements lay typically 10% from the measured ones, and within 25% four times in five, though small ones can be far off."}, "notes": ["The gradients are for atoms at rest. Vzz is the tensor's principal value of largest size. A coupling is the size of eQVzz/h, for the isotope's tabulated quadrupole moment Q (Stone, IAEA, INDC(NDS)-0833, 2021). A site's number counts its element's sites in the structure's order.", "Our tests had no ²H. Where water or a CH₃, NH₃ or NH₄ group turns, a measured coupling is an average, and can be far smaller.", "The remaining notes are on the crystal's structure and ground state.", "In our tests on compounds of Rh, Ir, Pd, Pt or Au with oxygen or a halogen, the gap in r²SCAN was typically 30 to 50% narrower than HSE06's, which may itself be too wide."], "caution": "Some of these results are doubtful; see the notes after them.", "values": {"sites": {"Ba": {"Vzz_1e21_V_per_m2": -1.51, "asymmetry": 0.68, "isotope": "137Ba", "quadrupole_coupling_size_MHz": 8.64, "highest_NQR_line_MHz": 4.64}, "Pd": {"Vzz_1e21_V_per_m2": null}, "H": {"Vzz_1e21_V_per_m2": 2.54, "asymmetry": 0.16, "isotope": "2H", "quadrupole_coupling_size_MHz": 0.175, "highest_NQR_line_MHz": 0.139}, "S1": {"Vzz_1e21_V_per_m2": 8.43, "asymmetry": 0.43, "isotope": "33S", "quadrupole_coupling_size_MHz": 14.1, "highest_NQR_line_MHz": 7.28}, "S2": {"Vzz_1e21_V_per_m2": 8.16, "asymmetry": 0.53, "isotope": "33S", "quadrupole_coupling_size_MHz": 13.7, "highest_NQR_line_MHz": 7.16}, "S3": {"Vzz_1e21_V_per_m2": -7.65, "asymmetry": 0.42, "isotope": "33S", "quadrupole_coupling_size_MHz": 12.8, "highest_NQR_line_MHz": 6.61}, "S4": {"Vzz_1e21_V_per_m2": 9.33, "asymmetry": 0.13, "isotope": "33S", "quadrupole_coupling_size_MHz": 15.7, "highest_NQR_line_MHz": 7.85}, "S5": {"Vzz_1e21_V_per_m2": -6.91, "asymmetry": 0.81, "isotope": "33S", "quadrupole_coupling_size_MHz": 11.6, "highest_NQR_line_MHz": 6.39}, "O1": {"Vzz_1e21_V_per_m2": 12.6, "asymmetry": 0.18, "Vzz_axis": "towards a neighbouring S", "isotope": "17O", "quadrupole_coupling_size_MHz": 7.81, "highest_NQR_line_MHz": 2.33}, "O2": {"Vzz_1e21_V_per_m2": 12.6, "asymmetry": 0.23, "Vzz_axis": "towards a neighbouring S", "isotope": "17O", "quadrupole_coupling_size_MHz": 7.83, "highest_NQR_line_MHz": 2.32}, "O3": {"Vzz_1e21_V_per_m2": 14.1, "asymmetry": 0.33, "Vzz_axis": "at 12° to its shortest bond (to S)", "isotope": "17O", "quadrupole_coupling_size_MHz": 8.73, "highest_NQR_line_MHz": 2.56}, "O4": {"Vzz_1e21_V_per_m2": 12.6, "asymmetry": 0.26, "Vzz_axis": "towards a neighbouring S", "isotope": "17O", "quadrupole_coupling_size_MHz": 7.78, "highest_NQR_line_MHz": 2.31}, "O5": {"Vzz_1e21_V_per_m2": 17.4, "asymmetry": 0.65, "Vzz_axis": "at 23° to its shortest bond (to S)", "isotope": "17O", "quadrupole_coupling_size_MHz": 10.8, "highest_NQR_line_MHz": 3.02}, "O6": {"Vzz_1e21_V_per_m2": 14.0, "asymmetry": 0.67, "Vzz_axis": "at 14° to its shortest bond (to S)", "isotope": "17O", "quadrupole_coupling_size_MHz": 8.69, "highest_NQR_line_MHz": 2.43}, "O7": {"Vzz_1e21_V_per_m2": 12.4, "asymmetry": 0.22, "Vzz_axis": "towards a neighbouring S", "isotope": "17O", "quadrupole_coupling_size_MHz": 7.68, "highest_NQR_line_MHz": 2.28}, "O8": {"Vzz_1e21_V_per_m2": 16.7, "asymmetry": 0.87, "Vzz_axis": "at 25° to its shortest bond (to S)", "isotope": "17O", "quadrupole_coupling_size_MHz": 10.3, "highest_NQR_line_MHz": 2.79}, "O9": {"Vzz_1e21_V_per_m2": 12.8, "asymmetry": 0.36, "Vzz_axis": "towards a neighbouring S", "isotope": "17O", "quadrupole_coupling_size_MHz": 7.93, "highest_NQR_line_MHz": 2.32}, "O10": {"Vzz_1e21_V_per_m2": 12.4, "asymmetry": 0.12, "Vzz_axis": "towards a neighbouring S", "isotope": "17O", "quadrupole_coupling_size_MHz": 7.67, "highest_NQR_line_MHz": 2.29}, "O11": {"Vzz_1e21_V_per_m2": 17.5, "asymmetry": 0.69, "Vzz_axis": "at 25° to its shortest bond (to S)", "isotope": "17O", "quadrupole_coupling_size_MHz": 10.8, "highest_NQR_line_MHz": 3.01}, "O12": {"Vzz_1e21_V_per_m2": 12.5, "asymmetry": 0.21, "Vzz_axis": "towards a neighbouring S", "isotope": "17O", "quadrupole_coupling_size_MHz": 7.73, "highest_NQR_line_MHz": 2.3}, "O13": {"Vzz_1e21_V_per_m2": 13.7, "asymmetry": 0.28, "Vzz_axis": "towards a neighbouring S", "isotope": "17O", "quadrupole_coupling_size_MHz": 8.5, "highest_NQR_line_MHz": 2.51}, "O14": {"Vzz_1e21_V_per_m2": 12.1, "asymmetry": 0.19, "Vzz_axis": "towards a neighbouring S", "isotope": "17O", "quadrupole_coupling_size_MHz": 7.48, "highest_NQR_line_MHz": 2.23}, "O15": {"Vzz_1e21_V_per_m2": 15.3, "asymmetry": 0.66, "Vzz_axis": "at 47° to the line to its nearest atom, an H", "isotope": "17O", "quadrupole_coupling_size_MHz": 9.5, "highest_NQR_line_MHz": 2.66}, "O16": {"Vzz_1e21_V_per_m2": 12.6, "asymmetry": 0.11, "Vzz_axis": "towards a neighbouring S", "isotope": "17O", "quadrupole_coupling_size_MHz": 7.79, "highest_NQR_line_MHz": 2.33}, "O17": {"Vzz_1e21_V_per_m2": 12.9, "asymmetry": 0.31, "Vzz_axis": "towards a neighbouring S", "isotope": "17O", "quadrupole_coupling_size_MHz": 8.01, "highest_NQR_line_MHz": 2.36}}}, "structure": {"cell": {"a": 8.954, "b": 9.35, "c": 9.476, "alpha": 119.78, "beta": 97.33, "gamma": 92.14}, "sites": [["Ba", "2i", 0.2616, 0.2847, 0.587], ["Pd", "1a", 0, 0, 0], ["H", "2i", 0.4221, 0.0933, 0.9388], ["S", "2i", 0.0737, 0.8285, 0.2077], ["S", "2i", 0.1341, 0.7428, 0.708], ["S", "2i", 0.3012, 0.5944, 0.0974], ["S", "2i", 0.3536, 0.3802, 0.2299], ["S", "2i", 0.387, 0.9244, 0.6774], ["O", "2i", 0.0013, 0.2366, 0.7082], ["O", "2i", 0.019, 0.7792, 0.6149], ["O", "2i", 0.0355, 0.1519, 0.9103], ["O", "2i", 0.128, 0.5775, 0.6798], ["O", "2i", 0.1511, 0.6659, 0.0675], ["O", "2i", 0.1685, 0.8729, 0.8859], ["O", "2i", 0.1945, 0.9603, 0.3006], ["O", "2i", 0.2433, 0.5088, 0.1905], ["O", "2i", 0.265, 0.3552, 0.3334], ["O", "2i", 0.2817, 0.0294, 0.6629], ["O", "2i", 0.295, 0.7566, 0.6442], ["O", "2i", 0.3209, 0.4723, 0.9355], ["O", "2i", 0.3488, 0.2386, 0.068], ["O", "2i", 0.4204, 0.7231, 0.2022], ["O", "2i", 0.4709, 1, 0.8539], ["O", "2i", 0.4942, 0.8623, 0.5688], ["O", "2i", 0.4987, 0.4777, 0.3083]], "relaxed_in": "r²SCAN", "starting_structure": "a calculated one from the Materials Project"}, "ground_state": {"method": "r²SCAN", "program": "dft", "energy_above_hull_meV_per_atom": 0, "magnetic_order": "none"}, "notes_on_the_results": {"notes": ["In 10²¹ V/m², Vzz comes out as −26.5 (asymmetry 0.03) at Pd. That isn't given as a value, since it's what is left of large parts that cancel, on which our codes have disagreed.", "By Löwdin's projections, O11's p orbital along the axis of Vzz holds 1.35 electrons, and the two across it 1.78 each on average; O5's p orbital along the axis of Vzz holds 1.36 electrons, and the two across it 1.78 each on average; O8's p orbital along the axis of Vzz holds 1.36 electrons, and the two across it 1.77 each on average. These counts move charge from anions to cations, so they compare only between sites with like neighbours, and to about 0.03 electron. In our tests such counts followed large changes of a gradient, but not always those of about 10%.", "Where the asymmetry is near 1, Vzz's sign and axis say little."]}, "run_times": {"this_property": ["r²SCAN single point with electric field gradients (49 atoms, 64 k-points): 28 s on 16 vCPUs (AMD EPYC).", "r²SCAN single point (49 atoms, 64 k-points): 60 s on 16 vCPUs (AMD EPYC).", "Together these used 23 vCPU-minutes."]}}